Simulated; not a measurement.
{"formula": "La3PdGe3", "space_group": "Imm2", "property": "relaxed structure and formation energy", "method": {"name": "r²SCAN", "program": "dft", "known_error": "On alloys and other crystals with few anions or none in our tests, it missed measured formation enthalpies by 0.05 eV per atom and volumes by 1.5% on average. Its competing phases and elements may have used any of our builds. Put on one zero, their energies agreed within 0.13 meV per atom in nine of ten, but about one magnetic run in fifty ended in another state."}, "notes": ["A learned potential took the relaxation's first steps, and DFT finished it. No distortion of lower symmetry was looked for, except any that an order of spins or orbitals brings, so the crystal may be unstable against one.", "In our tests the cohesive energies of 22 transition metals missed by 0.4 eV per atom on average, and a compound carries its elements' errors in proportion.", "The states at the Fermi level are averaged over about 0.1 eV.", "A label such as La1 counts that element's sites, in the structure's order.", "The formation energy is relative to double hcp La, fcc Pd (ferromagnetic in r²SCAN, unlike the real metal; the moments lower that metal by about 10 meV per Pd atom) and diamond Ge.", "Our list of phases has no other structure of this formula, so none was compared."], "values": {"formation_energy_eV_per_atom": -0.946, "energy_above_hull_meV_per_atom": 42, "cohesive_energy_eV_per_atom": 4.88, "band_gap_eV": 0.0, "states_at_fermi_level_per_eV_per_atom": 0.45, "unenhanced_sommerfeld_coefficient_mJ_per_K2_per_mol_of_atoms": 1.06, "density_g_per_cm3": 6.88, "volume_Å3_per_atom": 25.55, "magnetic_order": "antiferromagnetic", "kind_of_order_is_decided_in_this_method": true, "net_moment_μB_per_formula_unit": 0.0, "dimensions_of_bonding": 3, "is_polar": true, "nearest_neighbours_Å": {"Pd–Ge": 2.44, "Ge–Ge": 2.65, "La–Pd": 3.12, "La–Ge": 3.16}, "neighbours": {"La1": "2 Pd at 3.12 Å, 5 Ge (4 at 3.17 and 1 at 3.30 Å) and 6 La (4 at 3.98 and 2 at 4.06 Å)", "La2": "7 Ge (4 at 3.16, 2 at 3.20 and 1 at 3.32 Å) and 4 La at 3.98 Å", "La3": "8 Ge (4 at 3.29, 2 at 3.46 and 2 at 3.53 Å) and 4 Pd at 3.31 Å", "Pd": "3 Ge (1 at 2.44 and 2 at 2.57 Å) and 6 La (2 at 3.12 and 4 at 3.31 Å)", "Ge1": "2 Pd at 2.57 Å (112° apart) and 7 La (4 at 3.17, 1 at 3.32 and 2 at 3.46 Å)", "Ge2": "2 Ge at 2.65 Å (108° apart) and 7 La (4 at 3.16, 1 at 3.30 and 2 at 3.53 Å)", "Ge3": "1 Pd at 2.44 Å, 2 Ge at 2.65 Å and 6 La (2 at 3.20 and 4 at 3.29 Å)"}, "lowest_mixture_of_other_formulas": [{"formula": "La3Pd2Ge3", "space_group": "Cmcm", "share_of_atoms": 0.381, "formation_energy_eV_per_atom": -1.009, "structure_is_from": "Alexandria"}, {"formula": "La4Ge3", "space_group": "I-43d", "share_of_atoms": 0.333, "formation_energy_eV_per_atom": -0.974, "structure_is_by_analogy": true}, {"formula": "La2PdGe3", "space_group": "Fmmm", "share_of_atoms": 0.286, "formation_energy_eV_per_atom": -0.979, "structure_is_from": "Alexandria"}], "energy_above_that_mixture_meV_per_atom": 42}, "structure": {"cell": {"a": 4.277, "b": 4.396, "c": 19.028}, "sites": [["La", "2a", 0, 0, 0], ["La", "2a", 0, 0, 0.3666], ["La", "2b", 0, 0.5, 0.6815], ["Pd", "2b", 0, 0.5, 0.1165], ["Ge", "2a", 0, 0, 0.5412], ["Ge", "2a", 0, 0, 0.8268], ["Ge", "2b", 0, 0.5, 0.2446]], "relaxed_in": "r²SCAN", "before_relaxation": {"source": "a calculated one from the Alexandria database", "space_group": "Imm2", "cell": {"a": 4.287, "b": 4.403, "c": 19.034}, "sites": [["La", "2a", 0, 0, 0], ["La", "2a", 0, 0, 0.3662], ["La", "2b", 0, 0.5, 0.6819], ["Pd", "2b", 0, 0.5, 0.1153], ["Ge", "2a", 0, 0, 0.5387], ["Ge", "2a", 0, 0, 0.8273], ["Ge", "2b", 0, 0.5, 0.2446]]}}, "notes_on_the_results": {"notes": ["The hull is built from a list of measured and predicted phases of these elements, in the same method. Most of those were relaxed by a learned potential and then loosely by DFT, which in a few left the potential's cell as it was. Unlike the crystal, the competing phases and elements weren't searched for opposed orders of spins that no one atom holds, which could lower some of them.", "The relaxed crystal is itself among the listed phases, one from Alexandria.", "Each spin is spread over several atoms or lies between them. The spin density's absolute value adds up to 0.91 μB per formula unit, and the moments within atomic spheres, without their signs, to 0.29. The state that counts as parallel spins has a net moment of 0.78 μB per formula unit. DFT often gives a metal weak moments that the real one lacks, so this one's may not be real."]}, "run_times": {"relaxation_and_ground_state": ["The learned potential PET-MAD, first guess at the structure, which DFT may not use (7 atoms): 12 s on 4 vCPUs (AMD EPYC).", "r²SCAN single point, 7 runs (7 atoms): from 15 s (200 k-points, light settings) to 50 s (200 k-points, spin-polarised, light settings) on 4 vCPUs, summing to 3.9 min.", "r²SCAN single point, 5 runs (spin-polarised): from 23 s (14 atoms, 96 k-points, light settings) to 51 s (14 atoms, 100 k-points, light settings) on 16 vCPUs (AMD EPYC), summing to 3.2 min.", "r²SCAN relaxation, 2 runs (7 atoms, 200 k-points, 5 steps): 17 s and 31 s (spin-polarised) on 16 vCPUs (AMD EPYC).", "r²SCAN single point, 15 runs (spin-polarised): from 34 s (7 atoms, 100 k-points, light settings) to 5.2 min (14 atoms, 256 k-points) on 4 vCPUs (Intel Xeon), summing to 43 min.", "r²SCAN single point, 2 runs (14 atoms, 648 k-points, spin-polarised): 2.8 to 3.0 min each on 16 vCPUs (Intel Xeon).", "r²SCAN single point (14 atoms, 72 k-points, spin-polarised, light settings): 4.1 min on 4 vCPUs (Intel Xeon).", "r²SCAN single point with band energies (14 atoms, 256 k-points, bands at 156 k-points, spin-polarised): 9.6 min on 4 vCPUs (Intel Xeon).", "Together these used 6.7 vCPU-hours."]}}